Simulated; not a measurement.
{"formula": "SiO2", "space_group": "P3_221", "property": "a dopant's or impurity's charge states, levels and formation energy", "of": {"defect": "S on O's site"}, "series": ["Guests on O's site in SiO2 (P3_221)", "S on O's site in different crystals"], "results": {"r²SCAN": {"method": {"name": "r²SCAN supercell at one k-point, searched from several starting structures in PBEsol, with more supplied afterwards, corrected for its size, and set against HSE06's band edges, with the energies of the states that are stable or nearly so from a larger supercell of 162 atoms", "program": "VASP 6.6.1 for the supercells and the alignment of the band edges, and our DFT code for the host's permittivities, gap in HSE06 and competing phases, with our own scripts for the search, the relaxations and the size correction", "known_error": "As it's run here, against 16 measured levels of s and p elements on a site (12 in Si or Ge), this method was 0.09 eV off on average, or 7% of the gap (34% at worst), where guessing mid-gap is 31% off. That passed our mark. It gave no value for 2 more. The tests of the method as it's run here weren't blind: the calculation, and our rules for which values count, were refined after results on those cases had been seen, though nothing was fitted to them. Formation energies were checked only for 8 interstitial 3d metals in Si, and were 0.43 eV (16%) from measured ones on average, and mostly too low.", "formation_energies": "They are VASP's, all lowered by 0.15 eV, which is our DFT code's difference from it on single points at a charge of 0, each with its own elements. That is because VASP's PAW files here are lighter. At a charge of +3 the shifted energy still lies about 0.11 eV above our DFT code's."}, "values": {"host_band_gap_in_HSE06_eV": 7.79, "stable_charges": [3, 2, 1, 0, -2], "transition_levels": [{"charges": "+3/+2", "above_valence_band_eV": 0.24, "below_conduction_band_eV": 7.55}, {"charges": "+2/+1", "above_valence_band_eV": 0.45, "below_conduction_band_eV": 7.35}, {"charges": "+1/0", "above_valence_band_eV": 1.68, "below_conduction_band_eV": 6.12}, {"charges": "0/-2", "above_valence_band_eV": 7.68, "below_conduction_band_eV": 0.12}], "formation_energy_with_fermi_level_at_valence_band_top_eV": {"+4": -0.89, "+3": -1.55, "+2": -1.31, "+1": -0.86, "0": 0.81, "-1": 9.0, "-2": 16.17}, "formation_energy_with_fermi_level_in_mid_gap_eV": 0.81, "growth_for_these_energies": {"favours_the_defect": "most", "chemical_potentials_from_elements_at_0_K_eV": {"S": -1.14, "O": -4.53}, "in_equilibrium_with": ["solid SiS₂ from the Materials Project"]}, "unpaired_electrons": {"+3": 1, "+2": 0, "+1": 1, "0": 0, "-2": 0}, "capture_of_a_carrier": {"charge_before": 1, "captures": "electron", "zero_phonon_line_eV": 6.12, "relaxation_energy_eV": 1.08, "mean_phonon_energy_meV": 86, "huang_rhys_factor": 12.6, "classical_barrier_to_nonradiative_capture_eV": 5.88, "emission_peak_if_radiative_eV": 5.04, "emission_width_at_300_K_eV": 0.74}}, "bader_charges": {"method": "Bader's partition of r²SCAN's density in our DFT code, on VASP's structures and spins, in units of e. They are usually much smaller than formal charges.", "by_the_cell's_charge": {"+3": {"guest": 0.63, "atom_that_it_replaces": -1.68, "nearest_neighbours": [{"element": "O", "count": 1, "mean_charge": -1.36, "in_the_perfect_crystal": -1.68}]}, "+2": {"guest": -0.18, "atom_that_it_replaces": -1.68, "nearest_neighbours": [{"element": "Si", "count": 1, "mean_charge": 3.26, "in_the_perfect_crystal": 3.37}, {"element": "O", "count": 1, "mean_charge": -1.43, "in_the_perfect_crystal": -1.68}]}, "+1": {"guest": -0.81, "atom_that_it_replaces": -1.68, "nearest_neighbours": [{"element": "Si", "count": 2, "mean_charge": 3.28, "in_the_perfect_crystal": 3.37}]}, "0": {"guest": -1.47, "atom_that_it_replaces": -1.68, "nearest_neighbours": [{"element": "Si", "count": 2, "mean_charge": 3.26, "in_the_perfect_crystal": 3.37}]}, "−2": {"guest": -1.48, "atom_that_it_replaces": -1.68, "nearest_neighbours": [{"element": "Si", "count": 2, "mean_charge": 2.56, "in_the_perfect_crystal": 3.37}]}}}, "second_code": {"method": "Our DFT code repeated the stable states in r²SCAN as single points on VASP's structures and spins, with its own PAW files and its own energies of the elements. It then searched each for a lower electronic state, with the spin free and the atoms held. The structures, the band edges, any change in a larger supercell and any hydrogen-like estimate are taken from the first calculation, so those aren't checked.", "levels_above_valence_band": {"(+3/+2)": {"VASP_eV": 0.24, "dft_eV": 0.29, "difference_as_percent_of_the_gap": 0.5}, "(+2/+1)": {"VASP_eV": 0.45, "dft_eV": 0.52, "difference_as_percent_of_the_gap": 0.9}, "(+1/0)": {"VASP_eV": 1.68, "dft_eV": 1.67, "difference_as_percent_of_the_gap": -0.1}, "(0/−2)": {"VASP_eV": 7.68, "dft_eV": 7.68, "difference_as_percent_of_the_gap": 0.0}}, "formation_energy_from_the_elements_in_mid_gap": {"VASP_eV": 4.36, "dft_eV": 4.21, "difference_as_percent": -3.4}, "search_by_charge": {"+3": "It found no state more than 0.05 eV lower.", "+2": "It found no state more than 0.05 eV lower.", "+1": "It found no state more than 0.05 eV lower.", "0": "It found no state more than 0.05 eV lower.", "−2": "It found no state more than 0.05 eV lower."}}, "g0w0": {"method": "Our DFT code ran G₀W₀ from r²SCAN, without spin–orbit coupling, on the host's own cell, with a k-mesh of 3×3×3, and on the defect's closed shells, with the supercell's 72 sites and one k-point. A closed shell's quasiparticle gives the level with the atoms held, and our own code corrects that for the cell's size, taking its charge as a point. VASP's energy of the relaxation that follows is added where an electron leaves, and subtracted where one arrives. A level that takes several electrons at once is the mean of its steps. These levels weren't converged in the cell's size or checked against measurements, and a d or f level can depend strongly on the functional from which G₀W₀ starts.", "host's_gap_eV": 9.7, "levels": {"(+3/+2)": {"r²SCAN's_level_as_percent_of_HSE06's_gap": 3, "G₀W₀'s_level_above_its_valence_band_eV": 0.57, "as_percent_of_its_gap": 6, "steps": [{"from_charge": 2, "to_charge": 3, "G₀W₀'s_level_with_the_atoms_held_eV": -0.27, "r²SCAN's_relaxation_energy_eV": 0.95, "change_in_a_larger_supercell_eV": -0.1}]}, "(+2/+1)": {"r²SCAN's_level_as_percent_of_HSE06's_gap": 6, "G₀W₀'s_level_above_its_valence_band_eV": 1.55, "as_percent_of_its_gap": 16, "steps": [{"from_charge": 2, "to_charge": 1, "G₀W₀'s_level_with_the_atoms_held_eV": 5.96, "r²SCAN's_relaxation_energy_eV": 3.96, "change_in_a_larger_supercell_eV": -0.45}]}, "(+1/0)": {"r²SCAN's_level_as_percent_of_HSE06's_gap": 22, "G₀W₀'s_level_above_its_valence_band_eV": 2.55, "as_percent_of_its_gap": 26, "steps": [{"from_charge": 0, "to_charge": 1, "G₀W₀'s_level_with_the_atoms_held_eV": 1.75, "r²SCAN's_relaxation_energy_eV": 0.86, "change_in_a_larger_supercell_eV": -0.07}]}}}}, "HSE06": {"method": {"name": "HSE06 supercell at one k-point, with the atoms relaxed from where r²SCAN left them after a search in PBEsol, and also from where the other hybrid did, and from the structures that were supplied afterwards, and corrected for its size, with r²SCAN's changes of energy in a larger supercell of 162 atoms", "program": "Our DFT code, after the semilocal runs in VASP 6.6.1, with our own scripts for the search, the relaxations and the size correction", "known_error": "As it's run here, against 18 measured levels of s and p elements on a site (13 in Si or Ge), this method was 0.08 eV off on average, or 9% of the gap (36% at worst), and mostly too high, where guessing mid-gap is 32% off. That passed our mark. The tests of the method as it's run here weren't blind: the calculation, and our rules for which values count, were refined after results on those cases had been seen, though nothing was fitted to them."}, "values": {"host_band_gap_eV": 7.82, "stable_charges": [3, 2, 1, 0, -2], "transition_levels": [{"charges": "+3/+2", "above_valence_band_eV": 0.18, "below_conduction_band_eV": 7.64}, {"charges": "+2/+1", "above_valence_band_eV": 0.69, "below_conduction_band_eV": 7.13}, {"charges": "+1/0", "above_valence_band_eV": 1.55, "below_conduction_band_eV": 6.28}, {"charges": "0/-2", "above_valence_band_eV": 7.66, "below_conduction_band_eV": 0.16}], "capture_of_a_carrier": {"charge_before": 1, "captures": "electron", "zero_phonon_line_eV": 6.28, "relaxation_energy_eV": 1.09, "mean_phonon_energy_meV": 89, "huang_rhys_factor": 12.2, "classical_barrier_to_nonradiative_capture_eV": 6.21, "emission_peak_if_radiative_eV": 5.19, "emission_width_at_300_K_eV": 0.75}}}, "DD-RSH-CAM": {"method": {"name": "DD-RSH-CAM supercell at one k-point, with the atoms relaxed from where r²SCAN left them after a search in PBEsol, and also from where the other hybrid did, and from the structures that were supplied afterwards, and corrected for its size, with r²SCAN's changes of energy in a larger supercell of 162 atoms", "program": "Our DFT code, after the semilocal runs in VASP 6.6.1, with our own scripts for the search, the relaxations and the size correction", "known_error": "As it's run here, against 16 measured levels of s and p elements on a site (13 in Si or Ge), this method was 0.10 eV off on average, or 10% of the gap (42% at worst), and mostly too high, where guessing mid-gap is 31% off. That passed our mark. It gave no value for 2 more. The tests of the method as it's run here weren't blind: the calculation, and our rules for which values count, were refined after results on those cases had been seen, though nothing was fitted to them."}, "values": {"host_band_gap_eV": 10.96, "stable_charges": [4, 3, 2, 1, 0, -2], "further_charges_may_be_stable": true, "transition_levels": [{"charges": "+4/+3", "above_valence_band_eV": 1.68, "below_conduction_band_eV": 9.29}, {"charges": "+3/+2", "above_valence_band_eV": 2.0, "below_conduction_band_eV": 8.96}, {"charges": "+2/+1", "above_valence_band_eV": 2.66, "below_conduction_band_eV": 8.3}, {"charges": "+1/0", "above_valence_band_eV": 3.5, "below_conduction_band_eV": 7.46}, {"charges": "0/-2", "above_valence_band_eV": 10.07, "below_conduction_band_eV": 0.89}], "capture_of_a_carrier": {"charge_before": 1, "captures": "electron", "zero_phonon_line_eV": 7.46, "relaxation_energy_eV": 1.15, "mean_phonon_energy_meV": 92, "huang_rhys_factor": 12.5, "classical_barrier_to_nonradiative_capture_eV": 8.62, "emission_peak_if_radiative_eV": 6.31, "emission_width_at_300_K_eV": 0.79}}}}, "agreement": "The functionals r²SCAN, HSE06 and DD-RSH-CAM agree that this defect can turn positive (a donor level) or negative (an acceptor level), but not on its charges: in r²SCAN and HSE06 it is stable at a charge of +3, +2, +1, 0 and −2; in DD-RSH-CAM at +4, +3, +2, +1, 0 and −2. A level counts here however deep it is, and needn't dope the crystal. Further charges may be stable in DD-RSH-CAM. Of the levels that can be compared, (+2/+1) differs most: r²SCAN, HSE06 and DD-RSH-CAM put it 6%, 9% and 24% of the way up their gaps, and differ by 18% of the gap. These results aren't independent: they share the structures that were supplied, the hybrids otherwise start from r²SCAN's structures and spins, or from each other's, and try no other charge, and r²SCAN takes HSE06's band edges.", "formation_energy_from_the_elements_in_mid_gap": {"about": "The guest comes from its element at 0 K, and any atom that it replaces returns to its own, so no compound limits their chemical potentials. The Fermi level is in the middle of HSE06's gap, and each method has its own lowest charge there. The elements have r²SCAN's structures and magnetic orders in each method, but for weak moments and moves worth under 0.05 eV, and any change that r²SCAN found in a larger supercell is added in each. Unless it's noted otherwise, the r²SCAN and rev-vdW-DF2 values are VASP's, shifted by our DFT code's difference from it on single points in r²SCAN. The HSE06 value comes from the same code and supercells as its levels, with no dispersion forces. The rev-vdW-DF2 value comes from single points in VASP on r²SCAN's structures and spins, at each charge within 0.5 eV of the lowest in r²SCAN. HSE06's and rev-vdW-DF2's formation energies haven't been checked against measurements.", "r²SCAN": {"program": "VASP, shifted towards our DFT code", "charge": 0, "energy_eV": 4.21}, "HSE06": {"program": "our DFT code", "charge": 0, "energy_eV": 4.19, "by_charge_with_fermi_level_at_valence_band_top_eV": {"+3": 1.77, "+2": 1.95, "+1": 2.64, "0": 4.19, "−2": 19.51}}, "rev-vdW-DF2": {"program": "VASP, shifted towards our DFT code", "charge": 0, "energy_eV": 4.03}, "agreement": {"on_the_sign": "they agree", "spread_eV": 0.18, "spread_as_percent_of_the_mean_size": 4}}, "explaining_quantities": {"about": "These are for the first supercell, and the charges that came out stable, except those whose energy is only an estimate. Each functional relaxes from the last one's structure, and stops once it's predicted to gain under 8 meV more (16 in r²SCAN, after its first step), so distances may be a few hundredths of an Å off its own minimum, or still the last one's. One k-point can split bonds that should be equal, by as much as 6% for a soft centre in a narrow gap, and so a splitting of that size doesn't show a real distortion. A guest's move off its site may be false too. Orbitals are Kohn–Sham ones at the supercell's one k-point, which misses the band edges, and count from that functional's own valence-band top with no correction for the cell's charge, so they aren't transition levels. The nearest atoms needn't all be bonded.", "host_band_edges_on_r²SCAN's_structure_with_the_mean_potentials_aligned": {"r²SCAN": {"valence_band_top_eV": 0.0, "conduction_band_bottom_eV": 6.6}, "HSE06": {"valence_band_top_eV": -0.89, "conduction_band_bottom_eV": 6.9}}, "host_static_permittivity_in_r²SCAN_principal_values": [4.4, 4.4, 4.6], "r²SCAN": {"moments_and_shares": "within VASP's atomic spheres", "nearest_atoms_of_the_replaced_atom_Å": {"Si": [1.61, 1.62]}, "by_charge": {"+3": {"nearest_atoms_Å": {"O": [1.58], "Si": [2.37]}, "guest_off_its_site_Å": 0.84, "largest_move_of_a_host_atom_Å": 1.63, "the_cell's_moment_μB": 1, "moment_on_the_guest_μB": 0.47, "highest_filled_orbital": {"eV": 0.75, "percent_on_the_guest": 36}, "lowest_empty_orbital": {"eV": 2.58, "percent_on_the_guest": 65}}, "+2": {"nearest_atoms_Å": {"O": [1.79], "Si": [2.17]}, "guest_off_its_site_Å": 1.03, "largest_move_of_a_host_atom_Å": 1.46, "the_cell's_moment_μB": 0, "highest_filled_orbital": {"eV": 0.92, "percent_on_the_guest": 73}, "lowest_empty_orbital": {"eV": 3.95, "percent_on_the_guest": 56}}, "+1": {"nearest_atoms_Å": {"Si": [2.17, 2.18]}, "guest_off_its_site_Å": 0.65, "largest_move_of_a_host_atom_Å": 0.42, "the_cell's_moment_μB": 1, "moment_on_the_guest_μB": 0.52, "highest_filled_orbital": {"eV": -0.1, "percent_on_the_guest": 1}, "lowest_empty_orbital": {"eV": 1.35, "percent_on_the_guest": 72}}, "0": {"nearest_atoms_Å": {"Si": [2.06, 2.08]}, "guest_off_its_site_Å": 0.62, "largest_move_of_a_host_atom_Å": 0.4, "the_cell's_moment_μB": 0, "highest_filled_orbital": {"eV": 1.4, "percent_on_the_guest": 70}, "lowest_empty_orbital": {"eV": 7.14, "percent_on_the_guest": 3}}, "-2": {"nearest_atoms_Å": {"Si": [2.05, 2.18]}, "guest_off_its_site_Å": 0.65, "largest_move_of_a_host_atom_Å": 1.39, "the_cell's_moment_μB": 0, "highest_filled_orbital": {"eV": 2.71, "percent_on_the_guest": 7}, "lowest_empty_orbital": {"eV": 7.12, "percent_on_the_guest": 2}}}}, "HSE06": {"moments_and_shares": "Hirshfeld's and Voronoi's, in our DFT code", "nearest_atoms_of_the_replaced_atom_Å": {"Si": [1.61, 1.61]}, "by_charge": {"+3": {"nearest_atoms_Å": {"O": [1.57], "Si": [2.38]}, "guest_off_its_site_Å": 0.83, "largest_move_of_a_host_atom_Å": 1.64, "the_cell's_moment_μB": 1, "moment_on_the_guest_μB": 0.68, "highest_filled_orbital": {"eV": 1.02, "percent_on_the_guest": 43}, "lowest_empty_orbital": {"eV": 3.77, "percent_on_the_guest": 66}}, "+2": {"nearest_atoms_Å": {"O": [1.77], "Si": [2.17]}, "guest_off_its_site_Å": 1.03, "largest_move_of_a_host_atom_Å": 1.49, "the_cell's_moment_μB": 0, "highest_filled_orbital": {"eV": 1.17, "percent_on_the_guest": 72}, "lowest_empty_orbital": {"eV": 5.53, "percent_on_the_guest": 54}}, "+1": {"nearest_atoms_Å": {"Si": [2.17, 2.18]}, "guest_off_its_site_Å": 0.66, "largest_move_of_a_host_atom_Å": 0.41, "the_cell's_moment_μB": 1, "moment_on_the_guest_μB": 0.77, "highest_filled_orbital": {"eV": -0.09, "percent_on_the_guest": 9}, "lowest_empty_orbital": {"eV": 2.42, "percent_on_the_guest": 74}}, "0": {"nearest_atoms_Å": {"Si": [2.06, 2.07]}, "guest_off_its_site_Å": 0.64, "largest_move_of_a_host_atom_Å": 0.4, "the_cell's_moment_μB": 0, "highest_filled_orbital": {"eV": 1.64, "percent_on_the_guest": 71}, "lowest_empty_orbital": {"eV": 8.34, "percent_on_the_guest": 2}}, "-2": {"nearest_atoms_Å": {"Si": [2.05, 2.16]}, "guest_off_its_site_Å": 0.65, "largest_move_of_a_host_atom_Å": 1.41, "the_cell's_moment_μB": 0, "highest_filled_orbital": {"eV": 2.91, "percent_on_the_guest": 9}, "lowest_empty_orbital": {"eV": 8.3, "percent_on_the_guest": 2}}}}, "DD-RSH-CAM": {"moments_and_shares": "Hirshfeld's and Voronoi's, in our DFT code", "nearest_atoms_of_the_replaced_atom_Å": {"Si": [1.59, 1.59]}, "by_charge": {"+4": {"nearest_atoms_Å": {"O": [1.56, 1.76]}, "guest_off_its_site_Å": 1.56, "largest_move_of_a_host_atom_Å": 1.62, "the_cell's_moment_μB": 0, "highest_filled_orbital": {"eV": 2.38, "percent_on_the_guest": 68}, "lowest_empty_orbital": {"eV": 9.55, "percent_on_the_guest": 50}}, "+3": {"nearest_atoms_Å": {"O": [1.55], "Si": [2.4]}, "guest_off_its_site_Å": 0.86, "largest_move_of_a_host_atom_Å": 1.69, "the_cell's_moment_μB": 1, "moment_on_the_guest_μB": 0.72, "highest_filled_orbital": {"eV": 1.6, "percent_on_the_guest": 50}, "lowest_empty_orbital": {"eV": 7.16, "percent_on_the_guest": 69}}, "+2": {"nearest_atoms_Å": {"O": [1.75], "Si": [2.18]}, "guest_off_its_site_Å": 1.06, "largest_move_of_a_host_atom_Å": 1.56, "the_cell's_moment_μB": 0, "highest_filled_orbital": {"eV": 1.76, "percent_on_the_guest": 76}, "lowest_empty_orbital": {"eV": 8.95, "percent_on_the_guest": 53}}, "+1": {"nearest_atoms_Å": {"Si": [2.17, 2.17]}, "guest_off_its_site_Å": 0.66, "largest_move_of_a_host_atom_Å": 0.44, "the_cell's_moment_μB": 1, "moment_on_the_guest_μB": 0.81, "highest_filled_orbital": {"eV": 0.11, "percent_on_the_guest": 46}, "lowest_empty_orbital": {"eV": 5.65, "percent_on_the_guest": 77}}, "0": {"nearest_atoms_Å": {"Si": [2.06, 2.06]}, "guest_off_its_site_Å": 0.65, "largest_move_of_a_host_atom_Å": 0.42, "the_cell's_moment_μB": 0, "highest_filled_orbital": {"eV": 2.3, "percent_on_the_guest": 74}, "lowest_empty_orbital": {"eV": 11.5, "percent_on_the_guest": 1}}, "-2": {"nearest_atoms_Å": {"Si": [2.05, 2.16]}, "guest_off_its_site_Å": 0.67, "largest_move_of_a_host_atom_Å": 1.52, "the_cell's_moment_μB": 0, "highest_filled_orbital": {"eV": 3.72, "percent_on_the_guest": 10}, "lowest_empty_orbital": {"eV": 11.44, "percent_on_the_guest": 2}}}}}, "structure": {"host": {"relaxed_in": "r²SCAN", "relaxed_by": "our DFT code", "cell": {"a": 4.92, "c": 5.416}, "sites": [["Si", "3a", 0.4689, 0, "2/3"], ["O", "6c", 0.1439, 0.7308, 0.5489]], "starting_structure": "a measured one from the Crystallography Open Database"}, "defect_in_r²SCAN": {"supercell_vectors_Å": [[-4.92, -8.521, 0.0], [-9.839, 0.0, 0.0], [0.0, 0.0, -10.832]], "the_16_nearest_atoms_from_the_guest_by_charge_Å": {"+3": [["O", -0.21, -1.36, 0.79], ["Si", 1.82, 1.32, 0.77], ["O", -0.2, -1.07, -2.57], ["O", -2.26, 1.8, -0.51], ["O", 0.89, 2.45, 1.39], ["Si", -0.22, -3.04, 0.41], ["O", -2.22, 0.91, 1.97], ["O", 0.71, -3.01, -0.9], ["O", 2.66, 0.51, 1.83], ["Si", 0.86, -2.24, -2.29], ["O", -0.21, 2.84, -1.75], ["O", 2.71, 1.94, -0.41], ["O", -2.64, -1.27, -1.71], ["O", -0.31, -0.13, 3.47], ["Si", -3.19, 1.27, 0.7], ["Si", -1.77, -0.97, -3.02]], "+2": [["O", -1.31, 0.17, 1.21], ["Si", 1.74, 1.07, 0.75], ["O", -2.24, 1.68, -0.72], ["O", -0.19, -1.21, -2.63], ["Si", -1.31, -1.22, 2.29], ["O", 1.1, 2.38, 1.39], ["Si", -2.79, 0.87, 0.53], ["O", 2.6, 1.38, -0.59], ["O", -1.31, -2.46, 1.29], ["O", 2.58, 0.25, 1.82], ["O", 0.33, -3.07, -0.75], ["O", 0.03, -1.01, 3.1], ["Si", 0.75, -2.4, -2.12], ["O", -0.26, 2.89, -2.04], ["O", 2.25, -1.89, -2.19], ["Si", -1.58, 3.1, -1.18]], "+1": [["Si", 1.7, 1.21, 0.6], ["Si", 0.52, -1.51, -1.49], ["O", 0.86, 2.44, 1.16], ["O", -0.43, -0.95, -2.65], ["O", 0.04, -2.8, -0.69], ["O", -2.42, 1.59, -0.62], ["O", 2.47, 0.38, 1.71], ["O", 2.54, 1.54, -0.71], ["O", -0.5, -0.84, 2.91], ["O", -2.54, 0.3, 1.69], ["O", -1.87, -2.18, 1.1], ["O", 2.05, -1.52, -1.91], ["Si", -1.98, -1.09, 2.3], ["O", -0.43, 2.67, -1.91], ["Si", -0.94, -3.35, 0.51], ["Si", -3.42, 0.97, 0.5]], "0": [["Si", 1.6, 1.17, 0.54], ["Si", 0.48, -1.43, -1.44], ["O", 0.83, 2.45, 1.13], ["O", -0.02, -2.81, -0.77], ["O", -0.42, -1.01, -2.72], ["O", 2.52, 1.56, -0.73], ["O", 2.5, 0.49, 1.7], ["O", -2.57, 0.33, 1.66], ["O", -1.89, -2.17, 1.1], ["O", -2.52, 1.68, -0.65], ["O", -0.58, -0.78, 2.98], ["O", 2.02, -1.5, -1.91], ["Si", -2.0, -1.05, 2.28], ["O", -0.48, 2.76, -1.93], ["Si", -0.94, -3.32, 0.47], ["Si", -3.45, 1.01, 0.48]], "-2": [["Si", 1.6, 1.1, 0.66], ["Si", 0.32, -1.59, -1.46], ["O", 0.91, 2.43, 1.26], ["O", 0.15, -2.9, -0.43], ["O", 2.6, 1.5, -0.56], ["O", -2.48, 1.84, -0.29], ["O", 1.93, -1.63, -1.82], ["O", 2.48, 0.43, 1.86], ["O", -2.54, 0.26, 1.82], ["O", -0.52, -1.03, 2.98], ["O", -1.96, -2.26, 1.19], ["O", -0.44, 2.78, -1.73], ["Si", -1.99, -1.16, 2.37], ["Si", -1.33, -0.9, -3.01], ["O", 0.15, -0.15, -3.42], ["Si", -0.95, -3.41, 0.62]]}}}, "notes": {"on all the methods": ["Charges from +4 to −2 were calculated, in a supercell of 72 atoms whose images lie 9.8 Å apart. There, at one mean-value k-point, away from Γ, VASP relaxed 101 defect structures with PBEsol, and then, with r²SCAN, the best at each charge that the defect held. A relaxation stops, often at its first step in the second functional, once it is predicted to gain under 4 meV more in the first or 8 meV in the second (16 after its first step), and that gain is counted. One that runs out of steps may have up to 50 meV left. The size correction (after Kumagai and Oba) uses a static permittivity of 4.4 to 4.6 by axis. Of the structures in PBEsol, 52 began from random distortions, at charges of +3, +2, +1, 0 and −2, and 15 of these came to no usable end. Where PBEsol left other forms near the best there, the lowest few were relaxed in r²SCAN too. Last, nine in PBEsol began from the best structure of a nearby charge. That stage, with its finds carried to nearby charges, lowered the first supercell's own state by 0.44 eV at +3, 0.79 eV at +2 and 0.25 eV at −2. Since the first supercell's size can decide between close structures, three more of them, at charges of +3 and −2, were relaxed in r²SCAN in a larger one too. No clearly lower state came of that. After all that, two more structures were supplied, since other runs of ours suggested a lower state or a further stable charge. At +4 and +3 there were two from a separate search of ours for the same defect, in r²SCAN and HSE06, whose moves of the atoms were copied from a wider supercell. Each was relaxed in r²SCAN in the first supercell and, if it was sound there, in the larger one, which decides. That lowered r²SCAN's own state by 1.46 eV at +4 and 0.40 eV at +3. No such find was supplied at other charges, whose changes in the larger supercell stay as they were.", "An electron that might trap itself beside it wasn't sought.", "Only the nearest neighbours are listed, so longer bonds may be left out.", "Every value leaves out spin–orbit coupling, which in r²SCAN hardly changes the host's gap.", "The host was relaxed with its symmetry kept. On a coarser k-mesh that both codes took, VASP's gap with the supercell's PAW files differs from our DFT code's in HSE06 by −0.005 eV (−0.1%), and in DD-RSH-CAM by −0.001 eV (+0.0%).", "DD-RSH-CAM's share of exact exchange comes from the electronic permittivity in r²SCAN, and wasn't made self-consistent. Fitted to the screening in the random-phase approximation on r²SCAN's bands, its inverse range is 1.42 Å⁻¹.", "The search can still miss a lower structure. In 91 settled defects of a random sample, twelve further random starting structures at each charge that they held lowered the least energy at some Fermi level by over 0.1 eV in 11, in r²SCAN's first supercell. The median of those falls was 0.4 eV (17% of the gap), and the largest 1.9 eV. Counting unstable charges too, 27 of 424 states fell by over 0.1 eV. This record's values include no such further random structures.", "At a charge of +3 and −2, the stage with random starts replaced the search's earlier state, for a gain of under 0.5 eV. That earlier state may not have gone on to any larger supercell or hybrid, where it could be the lower. ", "To scale any error here, 0.1 eV is 1.3% of this crystal's gap in HSE06. The tests and other runs of ours that the methods' notes cite mostly used earlier builds of the programs."], "on r²SCAN": ["Aligned by the mean electrostatic potential, HSE06's valence-band top lies 0.89 eV below r²SCAN's, and its conduction-band bottom 0.30 eV above r²SCAN's, whose gap is 6.60 eV with the supercell's settings. Unless it is said below, a deep level stays put while those edges move, so its depth changes by that edge's shift.", "With r²SCAN, VASP also relaxed the states that are stable or nearly so in a larger supercell, of 162 atoms whose images lie 13.8 Å apart, and corrected them likewise. That changed their energies by +0.92 eV at +4, +0.51 eV at +3, +0.41 eV at +2, −0.04 eV at +1, −0.11 eV at 0, −0.20 eV at −1 and +0.31 eV at −2. The results include those changes, while the structures and the relaxation that follows a capture are the first cell's. Any other charge takes the change of the nearest one that was repeated. Counting from the valence-band top, the first cell alone gave (+3/+2) at 0.35 eV; (+2/+1) at 0.89 eV; (+1/0) at 1.75 eV; (0/−2) at 7.47 eV. A still larger cell might move (+3/+2), (+2/+1), (0/−2) and the formation energy by up to as much again, either way.", "The level (0/−2) takes more than one electron at once (negative U), and there the charge −1 lies 0.51 eV higher.", "At a charge of 0, it has 2 Si at 2.07 Å, where O had 2 Si at 1.61 Å, and lies 0.6 Å off the site. At a charge of +1, with one unpaired electron and 72% of the atoms' spin on one S, it has 2 Si at 2.18 Å, where O had 2 Si at 1.61 Å, and lies 0.7 Å off the site. At a charge of +2, it has 1 O at 1.79 Å and 1 Si at 2.17 Å, where O had 2 Si at 1.61 Å (of which 1 Si is now 3.29 Å away), and lies 1.0 Å off the site, and one Si atom has moved 1.5 Å away from the defect's site. At a charge of −2, it has 2 Si at 2.05 to 2.18 Å, where O had 2 Si at 1.61 Å, and lies 0.6 Å off the site, and one O atom has moved 1.4 Å off its site. At a charge of +3, with one unpaired electron and 65% of the atoms' spin on one S, it has 1 O at 1.58 Å, where O had 2 Si at 1.61 Å (of which 2 Si are now 2.37 to 3.32 Å away), and lies 0.8 Å off the site, and 2 Si atoms have moved 1.4 to 1.6 Å off their sites.", "At a charge of +4 it or the atoms near it can rearrange, but the best such structure that was found misses being stable by 0.66 eV where it comes nearest: it has 2 O at 1.59 to 1.83 Å, where O had 2 Si at 1.61 Å (of which 2 Si are now 2.84 to 3.58 Å away), and lies 1.4 Å off the site, and 2 Si atoms have moved 1.4 to 1.6 Å off their sites.", "At a charge of +1 the defect can capture an electron from the conduction-band bottom, which frees 6.12 eV. The atoms then move, by 1.6 amu^½ Å in mass-weighted distance, and give 1.08 eV to phonons, so the emission peaks at 5.04 eV. Of that relaxation, 0.38 eV is the correction for the cell's size, mostly for the ions' polarisation beyond it. The motion and its forces are only those within the cell. By the forces that set off that motion, the phonons' mean energy is 86 meV, and so the Huang–Rhys factor is 13. That makes the band 0.72 eV wide at half its height in the cold, and 0.74 eV at 300 K. The two states' parabolas cross 5.9 eV up, which is the classical barrier to capture without light. Any error in HSE06's gap passes into these energies. Stiff modes rule the phonons' mean energy, so the Huang–Rhys factor is a lower bound. In our tests of an earlier version of this method in GaN, emission peaks were 0.15 to 0.9 eV too low, or 4 to 26% of its gap.", "At a charge of +2 even the tetrahedra far from the defect turn, though they keep their bonds, so the energy there depends more than usual on the cell's size. That near the valence-band top, and at so high a charge, (+3/+2) may not lie in the gap at all, given the error of the correction for the cell's size. That near the conduction-band bottom, and at so high a charge, (0/−2) may not lie in the gap at all, given the error of the correction for the cell's size.", "O₂ is taken as no richer than at 1000 K and 1 bar, and all else is at 0 K. With the Fermi level less than 0.86 eV above the valence-band top its energy is below zero, so it would form until it had pushed the Fermi level back.", "The size correction reaches 5.1 eV in the first supercell, so the energy at a charge of +4, +3 and +2 is less sure. The level (+3/+2) lies inside r²SCAN's own valence band, and would leave the gap if it moved with that edge to HSE06's. The level (+2/+1) lies inside r²SCAN's own valence band, and would leave the gap if it moved with that edge to HSE06's. The level (0/−2) lies inside r²SCAN's own conduction band, and would leave the gap if it moved with that edge to HSE06's. By this method, the last hole at a charge of +3 and +2 is bound hardly more deeply, if at all, than one that traps itself in the perfect crystal, which gains 0.68 eV with its self-interaction avoided. So it may belong or pass to the host, and those charges may not be stable. By this method, the last two electrons at a charge of −2 leave the spin as it was, and this S's bonds about as long. So they may be a pair that the perfect crystal would trap too, which wasn't calculated, and that charge may not be the defect's own. The charge +2 is stable by only 0.10 eV, which is within this method's error, so it may not be stable at all. HSE06 often makes so wide a gap too narrow, by a few tenths of an eV or, in the widest, by over 2 eV, so levels may lie further from one edge or both than is given, and one just inside the true gap may be missed. The edges' error also passes into the formation energies of charged states, and of those with a shallow or localised carrier.", "The chemical potentials rest on energies at 0 K in r²SCAN, by our DFT code, of the elements, the host and any competing phases, each relaxed within its symmetry and searched for lower magnetic states in small cells. Those phases were picked from lists of known and predicted crystals by earlier calculations and learned potentials' estimates, so one may have been missed. Unmeasured cells that seem to be only the host with a little of the guest weren't counted.", "The formation energy depends only on the difference between the two chemical potentials, and other pairs may give the same.", "Between the charges 0 and −2 this S's Bader charge changes by only 0.01 e, so the carriers that make that difference probably lie mostly on the host's atoms."], "on HSE06": ["Our DFT code then relaxed the perfect cell and eleven of the defect's structures in HSE06, on the same lattice. The perfect cell's atoms moved by up to 0.02 Å, which gained 0.04 eV, and the defect's structures were given the same moves beforehand. The valence-band top and the gap of 7.82 eV are HSE06's by our DFT code for the crystal's own cell, whose atoms were relaxed likewise, but on a k-mesh and with its symmetry kept. That widened the gap by 0.03 eV.", "At each structure's end our DFT code searched for a lower electronic state, with the net spin free. The atoms were held in that search, so it can miss a state that is lower only once they have moved. For the states that count it found none more than 0.03 eV lower.", "At a charge of +4 the defect was also relaxed from the structure and spin that it has in DD-RSH-CAM, which gave a lower state than it had until then. At a charge of −2 the defect was also relaxed from the structure and spin that it has in DD-RSH-CAM, which gave no clearly lower state that it holds tightly. Last, this hybrid relaxed the defect straight from each supplied structure. At +4 and +3 that gave the state that counts, whose gain on relaxing is from there.", "With r²SCAN, VASP also relaxed the states that are stable or nearly so in a larger supercell, of 162 atoms whose images lie 13.8 Å apart, and corrected them likewise. That changed their energies by +0.92 eV at +4, +0.51 eV at +3, +0.41 eV at +2, −0.04 eV at +1, −0.11 eV at 0, −0.20 eV at −1 and +0.31 eV at −2. HSE06 wasn't run in that cell, and its energies at those charges are given the same changes. A still larger cell might move a level by up to as much again, either way. Any other charge takes the change of the nearest one that was repeated.", "As the Fermi level rises through the gap, the defect's charge goes from +3 to +2, then +1, then 0, then −2. (+3/+2) lies 0.18 eV above the valence-band top and 7.64 eV below the conduction-band bottom. (+2/+1) lies 0.69 eV above the valence-band top and 7.13 eV below the conduction-band bottom. (+1/0) lies 1.55 eV above the valence-band top and 6.28 eV below the conduction-band bottom. (0/−2) lies 7.66 eV above the valence-band top and 0.16 eV below the conduction-band bottom. It takes more than one electron at once (negative U), and there the charge −1 lies 0.58 eV higher.", "Counting from the valence-band top, the study from r²SCAN's energies, in HSE06's gap of 7.79 eV on r²SCAN's structure, has (+3/+2) at 0.25 eV; (+2/+1) at 0.45 eV; (+1/0) at 1.68 eV; (0/−2) at 7.68 eV.", "At a charge of 0, it has 2 Si at 2.07 Å, where O had 2 Si at 1.61 Å, and lies 0.6 Å off the site. At a charge of +1, with one unpaired electron and 77% of the atoms' spin on one S, it has 2 Si at 2.18 Å, where O had 2 Si at 1.61 Å, and lies 0.7 Å off the site. At a charge of +2, it has 1 O at 1.77 Å, where O had 2 Si at 1.61 Å (of which 2 Si are now 2.17 to 3.30 Å away), and lies 1.0 Å off the site, and one Si atom has moved 1.5 Å away from the defect's site. At a charge of −2, it has 2 Si at 2.05 to 2.16 Å, where O had 2 Si at 1.61 Å, and lies 0.6 Å off the site, and one O atom has moved 1.4 Å off its site. At a charge of +3, with one unpaired electron and 68% of the atoms' spin on one S, it has 1 O at 1.57 Å, where O had 2 Si at 1.61 Å (of which 2 Si are now 2.38 to 3.29 Å away), and lies 0.8 Å off the site, and 2 Si atoms have moved 1.4 to 1.6 Å off their sites.", "At a charge of +4 it can rearrange, but the best such structure that was found misses being stable by 0.45 eV where it comes nearest: it has 2 O at 1.58 to 1.80 Å, where O had 2 Si at 1.61 Å (of which 2 Si are now 2.80 to 3.62 Å away), and lies 1.4 Å off the site, and 2 Si atoms have moved 1.4 to 1.6 Å off their sites.", "The defect's own relaxation in HSE06 gained 7.91 eV at +4, 8.56 eV at +3, 0.03 eV at +2, 0.01 eV at +1, 0.01 eV at 0, 0.01 eV at −1 and 0.03 eV at −2.", "At a charge of +1 the defect can capture an electron from the conduction-band bottom, which frees 6.28 eV. The atoms then move, by 1.6 amu^½ Å in mass-weighted distance, and give 1.09 eV to phonons, so the emission peaks at 5.19 eV. Of that relaxation, 0.39 eV is the correction for the cell's size, mostly for the ions' polarisation beyond it. The motion and its forces are only those within the cell. By the forces that set off that motion, the phonons' mean energy is 89 meV, and so the Huang–Rhys factor is 12. That makes the band 0.73 eV wide at half its height in the cold, and 0.75 eV at 300 K. The two states' parabolas cross 6.2 eV up, which is the classical barrier to capture without light. Any error in HSE06's gap passes into these energies. Stiff modes rule the phonons' mean energy, so the Huang–Rhys factor is a lower bound. This hybrid's light, as it's calculated here, wasn't checked against measurement.", "At a charge of +2 even the tetrahedra far from the defect turn, though they keep their bonds, so the energy there depends more than usual on the cell's size. That near the valence-band top, and at so high a charge, (+3/+2) may not lie in the gap at all, given the error of the correction for the cell's size. That near the conduction-band bottom, and at so high a charge, (0/−2) may not lie in the gap at all, given the error of the correction for the cell's size.", "In the study in r²SCAN, the last hole at a charge of +3 and +2 is bound hardly more deeply, if at all, than one that traps itself in the perfect crystal, which gains 0.68 eV with its self-interaction avoided. So it may belong or pass to the host, and those charges may not be stable. In the study in r²SCAN, the last two electrons at a charge of −2 leave the spin as it was, and this S's bonds about as long. So they may be a pair that the perfect crystal would trap too, which wasn't calculated, and that charge may not be the defect's own. HSE06 often makes so wide a gap too narrow, by a few tenths of an eV or, in the widest, by over 2 eV, so levels may lie further from one edge or both than is given, and one just inside the true gap may be missed."], "on DD-RSH-CAM": ["Our DFT code then relaxed the perfect cell and ten of the defect's structures in DD-RSH-CAM, on the same lattice. The perfect cell's atoms moved by up to 0.10 Å, which gained 1.10 eV, and the defect's structures were given the same moves beforehand. The valence-band top and the gap of 10.96 eV are DD-RSH-CAM's by our DFT code for the crystal's own cell, whose atoms were relaxed likewise, but on a k-mesh and with its symmetry kept. That widened the gap by 0.13 eV. DD-RSH-CAM's share of exact exchange falls from 100% at short range to 42% at long range, which is the inverse of the crystal's electronic permittivity, and is half way between at 0.3 Å.", "At each structure's end our DFT code searched for a lower electronic state, with the net spin free. The atoms were held in that search, so it can miss a state that is lower only once they have moved. For the states that count it found none more than 0.03 eV lower.", "At a charge of −2 the defect was also relaxed from the structure and spin that it has in HSE06, which gave no clearly lower state that it holds tightly. Last, this hybrid relaxed the defect straight from each supplied structure. At +4 and +3 that gave the state that counts, whose gain on relaxing is from there.", "With r²SCAN, VASP also relaxed the states that are stable or nearly so in a larger supercell, of 162 atoms whose images lie 13.8 Å apart, and corrected them likewise. That changed their energies by +0.92 eV at +4, +0.51 eV at +3, +0.41 eV at +2, −0.04 eV at +1, −0.11 eV at 0, −0.20 eV at −1 and +0.31 eV at −2. DD-RSH-CAM wasn't run in that cell, and its energies at those charges are given the same changes. A still larger cell might move a level by up to as much again, either way. Any other charge takes the change of the nearest one that was repeated.", "As the Fermi level rises through the gap, the defect's charge goes from +4 to +3, then +2, then +1, then 0, then −2. (+4/+3) lies 1.68 eV above the valence-band top and 9.29 eV below the conduction-band bottom. (+3/+2) lies 2.00 eV above the valence-band top and 8.96 eV below the conduction-band bottom. (+2/+1) lies 2.66 eV above the valence-band top and 8.30 eV below the conduction-band bottom. (+1/0) lies 3.50 eV above the valence-band top and 7.46 eV below the conduction-band bottom. (0/−2) lies 10.07 eV above the valence-band top and 0.89 eV below the conduction-band bottom. It takes more than one electron at once (negative U), and there the charge −1 lies 0.50 eV higher.", "Counting from the valence-band top, the study from r²SCAN's energies, in HSE06's gap of 7.8 eV, has (+3/+2) at 0.25 eV; (+2/+1) at 0.45 eV; (+1/0) at 1.68 eV; (0/−2) at 7.68 eV. That puts (+3/+2) 7.55 eV, (+2/+1) 7.35 eV, (+1/0) 6.12 eV and (0/−2) 0.12 eV below HSE06's conduction-band bottom.", "At a charge of 0, it has 2 Si at 2.06 Å, where O had 2 Si at 1.59 Å, and lies 0.6 Å off the site. At a charge of +1, with one unpaired electron and 81% of the atoms' spin on one S, it has 2 Si at 2.17 Å, where O had 2 Si at 1.59 Å, and lies 0.7 Å off the site. At a charge of +2, it has 1 O at 1.75 Å, where O had 2 Si at 1.59 Å (of which 2 Si are now 2.18 to 3.33 Å away), and lies 1.1 Å off the site, and one Si atom has moved 1.6 Å away from the defect's site. At a charge of −2, it has 2 Si at 2.05 to 2.16 Å, where O had 2 Si at 1.59 Å, and lies 0.7 Å off the site, and one O atom has moved 1.5 Å away from the defect's site. At a charge of +3, with one unpaired electron and 72% of the atoms' spin on one S, it has 1 O at 1.55 Å, where O had 2 Si at 1.59 Å (of which 2 Si are now 2.40 to 3.28 Å away), and lies 0.9 Å off the site, and 2 Si atoms have moved 1.5 to 1.7 Å off their sites.", "The defect's own relaxation in DD-RSH-CAM gained 9.62 eV at +4, 10.32 eV at +3, 0.50 eV at +2, 0.07 eV at +1, 0.06 eV at 0, 0.10 eV at −1 and 0.37 eV at −2.", "At a charge of +1 the defect can capture an electron from the conduction-band bottom, which frees 7.46 eV. The atoms then move, by 1.6 amu^½ Å in mass-weighted distance, and give 1.15 eV to phonons, so the emission peaks at 6.31 eV. Of that relaxation, 0.40 eV is the correction for the cell's size, mostly for the ions' polarisation beyond it. The motion and its forces are only those within the cell. By the forces that set off that motion, the phonons' mean energy is 92 meV, and so the Huang–Rhys factor is 13. That makes the band 0.77 eV wide at half its height in the cold, and 0.79 eV at 300 K. The two states' parabolas cross 8.6 eV up, which is the classical barrier to capture without light. Any error in DD-RSH-CAM's gap passes into these energies. Stiff modes rule the phonons' mean energy, so the Huang–Rhys factor is a lower bound. This hybrid's light, as it's calculated here, wasn't checked against measurement.", "At a charge of +4 and +2 even the tetrahedra far from the defect turn, though they keep their bonds, so the energy there depends more than usual on the cell's size.", "In the study in r²SCAN, the last hole at a charge of +4, +3 and +2 is bound hardly more deeply, if at all, than one that traps itself in the perfect crystal, which gains 0.68 eV with its self-interaction avoided. So it may belong or pass to the host, and those charges may not be stable. In the study in r²SCAN, the last two electrons at a charge of −2 leave the spin as it was, and this S's bonds about as long. So they may be a pair that the perfect crystal would trap too, which wasn't calculated, and that charge may not be the defect's own. In our tests on oxides of Zn, Cd or main-group metals, DD-RSH-CAM's gap was usually wider than the measured one, in nine of them by 0.7 eV on average. So this gap may be too wide, and levels may lie nearer one edge or both than is given.", "No charge more positive than +4 was calculated, though it may reach one, so a level may be missing, and the formation energy too high."]}, "run_times": ["HSE06 single point, with a search for lower states, in our DFT code (72 atoms): 142 s on 8 vCPUs (AMD EPYC).", "HSE06 relaxation, with a search for lower states, in our DFT code, 5 runs (72 atoms): 133 to 1,107 s each on 8 vCPUs (AMD EPYC, Intel Xeon).", "HSE06 band edges of the host in our DFT code (9 atoms): 10 s on 16 vCPUs (AMD EPYC).", "HSE06 relaxation of the host's own cell in our DFT code (9 atoms): 19 s on 8 vCPUs (AMD EPYC).", "HSE06 band edges of the host in our DFT code (9 atoms): 29 s on 8 vCPUs (Intel Xeon).", "HSE06 relaxation, with a search for lower states, in our DFT code, 4 runs (72 atoms): 14 to 26 s each on one H200.", "HSE06 relaxation, with a search for lower states, in our DFT code, 4 runs (72 atoms): 15 to 51 s each on one H100.", "DD-RSH-CAM single point, with a search for lower states, in our DFT code (72 atoms): 212 s on 8 vCPUs (AMD EPYC).", "DD-RSH-CAM relaxation, with a search for lower states, in our DFT code, 5 runs (72 atoms): 233 to 2,721 s each on 8 vCPUs (AMD EPYC, Intel Xeon).", "DD-RSH-CAM band edges of the host in our DFT code (9 atoms): 22 s on 16 vCPUs (AMD EPYC).", "DD-RSH-CAM relaxation of the host's own cell in our DFT code (9 atoms): 56 s on 8 vCPUs (AMD EPYC).", "DD-RSH-CAM band edges of the host in our DFT code (9 atoms): 30 s on 8 vCPUs (AMD EPYC).", "DD-RSH-CAM relaxation, with a search for lower states, in our DFT code, 3 runs (72 atoms): 30 to 49 s each on one H200.", "DD-RSH-CAM relaxation, with a search for lower states, in our DFT code, 5 runs (72 atoms): 23 to 42 s each on one H100.", "HSE06 single point, with a search for lower states, in our DFT code (72 atoms): 10 s on one H100.", "DD-RSH-CAM single point, with a search for lower states, in our DFT code (72 atoms): 18 s on one H200.", "HSE06 single point of a reference in our DFT code, 2 runs (2 to 32 atoms): 10 to 114 s each on 8 vCPUs (AMD EPYC).", "r²SCAN single point, with a search for lower states, in our DFT code, 6 runs (72 atoms): 26 to 82 s each on 8 vCPUs (AMD EPYC, AMD EPYC 9755, Intel Xeon).", "r²SCAN single point of a reference in our DFT code, 2 runs (2 to 32 atoms): 9 to 12 s each on 8 vCPUs (AMD EPYC).", "G₀W₀ of the host in our DFT code (9 atoms): 6 s on 16 vCPUs (AMD EPYC).", "G₀W₀ of a doped supercell in our DFT code, 2 runs (72 atoms): 37 to 73 s each on 16 vCPUs (AMD EPYC, Intel Xeon)."]}